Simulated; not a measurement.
{"material": "Cd(0001) on B-ended HfB₂(0001) (aluminium diboride structure)", "family": "metal films on borides", "design": {"metal": "Cd(0001)", "substrate": "HfB2(0001):B"}, "interface": "Cd(0001) on B-ended HfB₂(0001) (aluminium diboride structure)", "metal_structure": "hcp", "model": "A clean film on a clean face, at 0 K. It is strained to a common cell with at least six of its atoms to a layer, and never to a smaller one or a multiple of that, even where the two lattices match, so it usually meets the face at many different sites. The work of adhesion is the work to part them, or twice the metal's surface energy if that is less. The contact angle follows from it by the Young–Dupré equation.", "method": "r²SCAN+rVV10 with PAW at 450 eV, in the DFT code. The learned potential PET-MAD searched for the face's reconstruction and the film's placing, and DFT relaxed the lowest that it found, with the ceramic's lower half held and the film's outer layers rigid. There is no dipole correction. Each material's crystal and surface energy, and an insulator's band edges, were calculated once beforehand, and aren't among this design's timed runs.", "check_against_measurements": {"summary": "The work of adhesion was compared with published wetting, mostly read at second hand (Samsonov 1973, Passerone 2006 and 2007, and others). Nearly all is of liquid drops, whose works were divided by 0.78, the median ratio of the liquids' measured tensions to the calculated surface energies. On 18 pairs, changes were 1.21 J/m² off, against 1.36 for predicting none. All 18 were calculated to wet fully, though 13 were measured at over 90°, perhaps on oxidised faces. Each value is then twice the metal's surface energy, whatever the substrate. With one disputed pair, Cu on TiB₂, the method is no better than predicting no change. The height is unchecked. Those pairs are all on TiB₂, ZrB₂ and HfB₂, so the other borides are unchecked, as are films of Sb, Bi and compounds.", "properties": {"work of adhesion": {"bar": "missed, with an error in a change of 1.21 J/m² where at most 0.45 was allowed, and 55% of signs right where 80% were needed", "least_change_taken_as_resolved": "1.3 J/m²"}}}, "work_of_adhesion_J_per_m2": 0.92, "work_to_part_J_per_m2": 2.2, "work_to_part_before_sides_relax_J_per_m2": 2.29, "work_to_part_by_PET_MAD_J_per_m2": 1.26, "contact_angle_degrees": 0, "metal_surface_energy_J_per_m2": 0.46, "ceramic_surface_energy_mean_of_both_faces_J_per_m2": 4.41, "first_layer_above_highest_ceramic_atom_angstrom": 2.32, "first_layer_to_nearest_ceramic_atom": {"Cd–Hf": {"least_angstrom": 3.66, "mean_angstrom": 4.2}, "Cd–B": {"least_angstrom": 2.44, "mean_angstrom": 2.49}}, "area_angstrom2": 102.0, "film_principal_strains": [0.0137, 0.0137], "angle_as_laid_between_film_shortest_in_plane_bond_and_face_shortest_repeat_degrees": 16.1, "k_mesh": [3, 3, 1], "structure_relaxed_by_PET_MAD": {"cell_angstrom": [[-9.397, 5.425, 0.0], [0.0, -10.851, 0.0], [0.0, 0.0, 30.123]], "elements": ["Hf", "Hf", "Hf", "Hf", "Hf", "Hf", "Hf", "Hf", "Hf", "Hf", "Hf", "Hf", "B", "B", "B", "B", "B", "B", "B", "B", "B", "B", "B", "B", "B", "B", "B", "B", "B", "B", "B", "B", "B", "B", "B", "B", "Hf", "Hf", "Hf", "Hf", "Hf", "Hf", "Hf", "Hf", "Hf", "Hf", "Hf", "Hf", "B", "B", "B", "B", "B", "B", "B", "B", "B", "B", "B", "B", "B", "B", "B", "B", "B", "B", "B", "B", "B", "B", "B", "B", "Hf", "Hf", "Hf", "Hf", "Hf", "Hf", "Hf", "Hf", "Hf", "Hf", "Hf", "Hf", "B", "B", "B", "B", "B", "B", "B", "B", "B", "B", "B", "B", "B", "B", "B", "B", "B", "B", "B", "B", "B", "B", "B", "B", "Cd", "Cd", "Cd", "Cd", "Cd", "Cd", "Cd", "Cd", "Cd", "Cd", "Cd", "Cd", "Cd", "Cd", "Cd", "Cd", "Cd", "Cd", "Cd", "Cd", "Cd", "Cd", "Cd", "Cd", "Cd", "Cd", "Cd", "Cd", "Cd", "Cd", "Cd", "Cd", "Cd", "Cd", "Cd", "Cd", "Cd", "Cd", "Cd", "Cd", "Cd", "Cd", "Cd", "Cd", "Cd", "Cd", "Cd", "Cd", "Cd", "Cd", "Cd", "Cd"], "positions_angstrom": [[-6.264, -5.425, 5.5], [-7.831, -2.713, 5.5], [-1.566, -8.138, 5.5], [-3.132, -5.425, 5.5], [-4.698, -2.713, 5.5], [-6.264, 0.0, 5.5], [-7.831, 2.713, 5.5], [-9.397, 0.0, 5.5], [-1.566, -2.713, 5.5], [-3.132, 0.0, 5.5], [-4.698, -8.138, 5.5], [-9.397, -5.425, 5.5], [-6.264, -3.617, 7.176], [-7.83, -0.904, 7.176], [-1.566, -6.33, 7.176], [-3.132, -3.617, 7.176], [-4.698, -0.904, 7.176], [-6.264, 1.808, 7.176], [-7.83, -6.33, 7.176], [-9.396, 1.808, 7.176], [-1.566, -0.904, 7.176], [-3.132, -9.042, 7.176], [-4.698, -6.33, 7.176], [-9.396, -3.617, 7.176], [-4.699, -4.521, 7.176], [-6.265, -1.808, 7.176], [-0.0, -7.233, 7.176], [-1.567, -4.521, 7.176], [-3.133, -1.808, 7.176], [-4.699, 0.905, 7.176], [-6.265, -7.233, 7.176], [-7.831, 0.905, 7.176], [-0.0, -1.808, 7.176], [-1.567, -9.946, 7.176], [-3.133, -7.233, 7.176], [-7.831, -4.521, 7.176], [-6.265, -5.425, 8.914], [-7.831, -2.713, 8.914], [-1.566, -8.138, 8.914], [-3.132, -5.425, 8.914], [-4.698, -2.713, 8.914], [-6.265, 0.0, 8.914], [-7.831, 2.713, 8.914], [-0.0, -5.425, 8.914], [-1.566, -2.713, 8.914], [-3.132, 0.0, 8.914], [-4.698, 2.713, 8.914], [0.0, 0.0, 8.914], [-6.264, -3.62, 10.659], [-7.829, -0.906, 10.657], [-1.565, -6.33, 10.657], [-3.132, -3.618, 10.657], [-4.698, -0.906, 10.655], [-6.262, 1.808, 10.657], [-7.828, 4.52, 10.659], [0.002, -3.618, 10.657], [-1.564, -0.906, 10.655], [-3.131, 1.808, 10.655], [-4.698, -6.33, 10.66], [0.002, -9.044, 10.657], [-4.698, -4.522, 10.66], [-6.263, -1.81, 10.657], [0.002, -7.235, 10.654], [-1.565, -4.521, 10.654], [-3.131, -1.809, 10.658], [-4.696, 0.905, 10.657], [-6.262, 3.618, 10.66], [-7.828, 0.904, 10.654], [0.003, -1.809, 10.657], [-1.564, 0.904, 10.657], [-3.131, -7.233, 10.657], [-7.828, -4.523, 10.659], [-6.264, -5.424, 12.425], [-7.836, -2.713, 12.415], [-1.562, -8.136, 12.415], [-3.126, -5.415, 12.416], [-4.701, -2.706, 12.417], [-6.261, -0.001, 12.415], [-7.824, 2.707, 12.416], [0.003, -5.423, 12.412], [-1.562, -2.712, 12.415], [-3.129, 0.002, 12.412], [-4.688, 2.714, 12.416], [0.0, -0.005, 12.417], [-6.262, -3.6, 14.08], [-7.829, -0.898, 14.086], [-1.554, -6.33, 14.084], [-3.122, -3.61, 14.069], [-4.692, -0.897, 14.058], [-6.261, 1.802, 14.07], [-7.84, 4.515, 14.08], [-9.396, 1.803, 14.083], [-1.568, -0.905, 14.055], [-3.12, 1.804, 14.056], [-4.681, -6.336, 14.079], [-9.398, -3.614, 14.073], [-4.679, -4.513, 14.08], [-6.261, -1.803, 14.068], [0.001, -7.228, 14.051], [-1.552, -4.517, 14.056], [-3.121, -1.804, 14.085], [-4.691, 0.896, 14.082], [-6.261, 3.603, 14.079], [-7.826, 0.896, 14.052], [0.0, -1.81, 14.071], [-1.567, 0.906, 14.082], [-3.12, -7.238, 14.066], [-7.839, -4.511, 14.079], [-10.508, -9.563, 16.412], [-11.257, -6.607, 16.428], [-13.356, -8.723, 16.362], [-9.782, -1.604, 16.416], [-11.974, -3.725, 16.414], [-14.128, -5.789, 16.418], [-16.263, 3.016, 16.373], [-12.667, -0.834, 16.326], [-14.901, -2.906, 16.326], [-17.054, -4.951, 16.418], [-15.59, 0.059, 16.079], [-8.413, -7.435, 16.346], [-9.09, -4.477, 16.372], [-10.062, -7.886, 19.077], [-10.734, -4.963, 19.111], [-12.94, -7.043, 19.106], [-9.316, -10.798, 19.088], [-11.459, -2.054, 19.068], [-13.649, -4.094, 19.093], [-15.812, -6.169, 19.083], [-12.223, 0.852, 19.046], [-14.383, -1.194, 18.98], [-16.561, -3.246, 19.04], [-15.084, 1.714, 19.0], [-17.245, -0.352, 18.99], [-8.543, -2.865, 19.057], [-10.521, -9.537, 21.838], [-11.244, -6.616, 21.838], [-13.412, -8.702, 21.838], [-9.798, -1.608, 21.838], [-11.967, -3.694, 21.838], [-14.135, -5.781, 21.838], [-16.304, 2.983, 21.838], [-12.69, -0.773, 21.838], [-14.858, -2.86, 21.838], [-17.027, -4.946, 21.838], [-15.581, 0.062, 21.838], [-8.352, -7.45, 21.838], [-9.075, -4.529, 21.838], [-10.039, -7.868, 24.623], [-10.762, -4.946, 24.623], [-12.931, -7.033, 24.623], [-9.316, -10.789, 24.623], [-11.485, -2.025, 24.623], [-13.653, -4.112, 24.623], [-15.822, -6.198, 24.623], [-12.208, 0.896, 24.623], [-14.376, -1.19, 24.623], [-16.545, -3.277, 24.623], [-15.099, 1.731, 24.623], [-17.268, -0.356, 24.623], [-8.594, -2.86, 24.623]]}, "structure_relaxed_by_DFT": {"cell_angstrom": [[-9.397, 5.425, 0.0], [0.0, -10.851, 0.0], [0.0, 0.0, 30.123]], "elements": ["Hf", "Hf", "Hf", "Hf", "Hf", "Hf", "Hf", "Hf", "Hf", "Hf", "Hf", "Hf", "B", "B", "B", "B", "B", "B", "B", "B", "B", "B", "B", "B", "B", "B", "B", "B", "B", "B", "B", "B", "B", "B", "B", "B", "Hf", "Hf", "Hf", "Hf", "Hf", "Hf", "Hf", "Hf", "Hf", "Hf", "Hf", "Hf", "B", "B", "B", "B", "B", "B", "B", "B", "B", "B", "B", "B", "B", "B", "B", "B", "B", "B", "B", "B", "B", "B", "B", "B", "Hf", "Hf", "Hf", "Hf", "Hf", "Hf", "Hf", "Hf", "Hf", "Hf", "Hf", "Hf", "B", "B", "B", "B", "B", "B", "B", "B", "B", "B", "B", "B", "B", "B", "B", "B", "B", "B", "B", "B", "B", "B", "B", "B", "Cd", "Cd", "Cd", "Cd", "Cd", "Cd", "Cd", "Cd", "Cd", "Cd", "Cd", "Cd", "Cd", "Cd", "Cd", "Cd", "Cd", "Cd", "Cd", "Cd", "Cd", "Cd", "Cd", "Cd", "Cd", "Cd", "Cd", "Cd", "Cd", "Cd", "Cd", "Cd", "Cd", "Cd", "Cd", "Cd", "Cd", "Cd", "Cd", "Cd", "Cd", "Cd", "Cd", "Cd", "Cd", "Cd", "Cd", "Cd", "Cd", "Cd", "Cd", "Cd"], "positions_angstrom": [[-6.264, -5.425, 5.5], [-7.831, -2.713, 5.5], [-1.566, -8.138, 5.5], [-3.132, -5.425, 5.5], [-4.698, -2.713, 5.5], [-6.264, 0.0, 5.5], [-7.831, 2.713, 5.5], [-9.397, 0.0, 5.5], [-1.566, -2.713, 5.5], [-3.132, 0.0, 5.5], [-4.698, -8.138, 5.5], [-9.397, -5.425, 5.5], [-6.264, -3.617, 7.176], [-7.83, -0.904, 7.176], [-1.566, -6.33, 7.176], [-3.132, -3.617, 7.176], [-4.698, -0.904, 7.176], [-6.264, 1.808, 7.176], [-7.83, -6.33, 7.176], [-9.396, 1.808, 7.176], [-1.566, -0.904, 7.176], [-3.132, -9.042, 7.176], [-4.698, -6.33, 7.176], [-9.396, -3.617, 7.176], [-4.699, -4.521, 7.176], [-6.265, -1.808, 7.176], [-0.0, -7.233, 7.176], [-1.567, -4.521, 7.176], [-3.133, -1.808, 7.176], [-4.699, 0.905, 7.176], [-6.265, -7.233, 7.176], [-7.831, 0.905, 7.176], [-0.0, -1.808, 7.176], [-1.567, -9.946, 7.176], [-3.133, -7.233, 7.176], [-7.831, -4.521, 7.176], [-6.265, -5.425, 8.914], [-7.831, -2.713, 8.914], [-1.566, -8.138, 8.914], [-3.132, -5.425, 8.914], [-4.698, -2.713, 8.914], [-6.265, 0.0, 8.914], [-7.831, 2.713, 8.914], [0.0, -5.425, 8.914], [-1.566, -2.713, 8.914], [-3.132, 0.0, 8.914], [-4.698, 2.713, 8.914], [0.0, 0.0, 8.914], [-6.264, -3.619, 10.657], [-7.829, -0.905, 10.654], [-1.568, -6.328, 10.655], [-3.134, -3.616, 10.653], [-4.699, -0.904, 10.65], [-6.262, 1.812, 10.654], [-7.827, 4.522, 10.657], [0.002, -3.614, 10.654], [-1.564, -0.904, 10.65], [-3.132, 1.811, 10.651], [-4.699, -6.327, 10.658], [0.002, -9.044, 10.653], [-4.7, -4.521, 10.657], [-6.264, -1.81, 10.652], [0.0, -7.235, 10.649], [-1.567, -4.519, 10.65], [-3.132, -1.808, 10.656], [-4.698, 0.907, 10.656], [-6.262, 3.62, 10.657], [-7.828, 0.907, 10.649], [0.004, -1.807, 10.654], [-1.564, 0.905, 10.656], [-3.134, -7.231, 10.653], [-7.829, -4.523, 10.656], [-6.264, -5.425, 12.425], [-7.841, -2.715, 12.403], [-1.564, -8.133, 12.4], [-3.128, -5.41, 12.407], [-4.706, -2.704, 12.408], [-6.263, 0.0, 12.399], [-7.819, 2.705, 12.408], [0.003, -5.423, 12.384], [-1.563, -2.71, 12.401], [-3.13, 0.002, 12.392], [-4.685, 2.718, 12.413], [-0.0, -0.009, 12.409], [-6.271, -3.592, 14.087], [-7.835, -0.895, 14.081], [-1.55, -6.325, 14.084], [-3.124, -3.604, 14.074], [-4.696, -0.893, 14.063], [-6.26, 1.799, 14.081], [-7.843, 4.507, 14.089], [-9.399, 1.798, 14.082], [-1.572, -0.905, 14.062], [-3.119, 1.804, 14.064], [-4.674, -6.331, 14.093], [-9.402, -3.613, 14.076], [-4.679, -4.503, 14.089], [-6.27, -1.799, 14.072], [-0.003, -7.222, 14.059], [-1.55, -4.516, 14.061], [-3.124, -1.799, 14.086], [-4.692, 0.894, 14.086], [-6.259, 3.598, 14.092], [-7.832, 0.894, 14.059], [-0.002, -1.814, 14.08], [-1.574, 0.908, 14.084], [-3.117, -7.231, 14.079], [-7.85, -4.51, 14.087], [-10.513, -9.594, 16.456], [-11.264, -6.602, 16.465], [-13.301, -8.786, 16.432], [-9.783, -1.597, 16.465], [-11.998, -3.744, 16.455], [-14.125, -5.803, 16.454], [-16.208, 3.037, 16.432], [-12.693, -0.929, 16.422], [-15.007, -2.942, 16.426], [-17.091, -4.956, 16.465], [-15.593, 0.053, 16.081], [-8.478, -7.388, 16.426], [-9.074, -4.401, 16.437], [-10.099, -7.885, 19.077], [-10.731, -4.956, 19.092], [-12.942, -7.046, 19.096], [-9.328, -10.801, 19.073], [-11.456, -2.086, 19.077], [-13.671, -4.093, 19.084], [-15.807, -6.141, 19.07], [-12.224, 0.805, 19.068], [-14.412, -1.209, 19.018], [-16.619, -3.226, 19.075], [-15.061, 1.713, 19.018], [-17.251, -0.32, 19.02], [-8.512, -2.836, 19.069], [-10.519, -9.538, 21.756], [-11.242, -6.617, 21.756], [-13.411, -8.704, 21.756], [-9.796, -1.609, 21.756], [-11.965, -3.696, 21.756], [-14.133, -5.782, 21.756], [-16.302, 2.982, 21.756], [-12.688, -0.774, 21.756], [-14.856, -2.861, 21.756], [-17.025, -4.948, 21.756], [-15.579, 0.06, 21.756], [-8.351, -7.452, 21.756], [-9.074, -4.53, 21.756], [-10.037, -7.869, 24.541], [-10.76, -4.948, 24.541], [-12.929, -7.034, 24.541], [-9.314, -10.791, 24.541], [-11.483, -2.026, 24.541], [-13.652, -4.113, 24.541], [-15.82, -6.2, 24.541], [-12.206, 0.895, 24.541], [-14.374, -1.192, 24.541], [-16.543, -3.278, 24.541], [-15.097, 1.73, 24.541], [-17.266, -0.357, 24.541], [-8.592, -2.861, 24.541]]}, "work_of_adhesion_is_capped": "The calculated work to part is larger than the metal's own work of cohesion, so the work of adhesion is the latter. The work to part is the interface's, and a margin of under about 0.1 J/m² doesn't settle which would break first.", "run_times": ["search of a film's placings with PET-MAD (160 atoms): 46 s on 16 vCPUs (AMD EPYC).", "r²SCAN+rVV10 relaxation of a slab, 5 runs (52 to 160 atoms): 73 to 470 s each on 16 vCPUs (AMD EPYC, Intel Xeon)."]}